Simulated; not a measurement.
{"formula": "Co3PdPt12", "space_group": "P4/mmm", "property": "relaxed structure and formation energy", "method": {"name": "r²SCAN", "program": "our DFT code", "known_error": "On magnetic metals in our tests, it missed measured formation enthalpies by 0.08 eV per atom and volumes by 2% on average. Its competing phases and elements may have used any of our builds. Put on one zero, their energies agreed within 0.13 meV per atom in nine of ten, but about one magnetic run in fifty ended in another state."}, "notes": ["A learned potential took the relaxation's first steps, and DFT finished it. No distortion of lower symmetry was looked for, except any that an order of spins or orbitals brings, so the crystal may be unstable against one.", "The values with spin–orbit coupling rest on a further run, with no atom moved and the spins started along c. All the others leave it out. In our tests on six compounds, our DFT code and VASP differed by 0.01 eV per atom on average in the coupling's effect on the formation energy.", "The hull is built from a list of measured and predicted phases of these elements, in the same method. Most of those were relaxed by a learned potential and then loosely by DFT, which in a few left the potential's cell as it was.", "In our tests the cohesive energies of 22 transition metals missed by 0.4 eV per atom on average, and a compound carries its elements' errors in proportion.", "The states at the Fermi level are averaged over about 0.1 eV.", "A label such as Co1 counts that element's sites, in the structure's order.", "The formation energy is relative to ferromagnetic fcc Co (lower in r²SCAN than its usual form), fcc Pd (ferromagnetic in r²SCAN, unlike the real metal; the moments lower that metal by about 10 meV per Pd atom) and fcc Pt.", "Our list of phases has no other structure of this formula, so none was compared.", "r²SCAN puts the magnetic metals Cr, Fe and Co too low in energy beside many of their compounds, so one that has been made can seem unstable, most of all where that element is among its competing phases. In our tests, the formation energies of CoSb, Co₂P, Zr₂Co, HfCo₂, FeGe, FeSi and Cr₃Si lay about 0.1 to 0.2 eV per atom above measured ones, but those of Pt's alloys with Cr or Fe (CrPt₃, FePt, FePt₃ and Fe₃Pt) lay about as far below.", "r²SCAN can give a metal moments that are too large, or that the real one lacks, and can choose the wrong order."], "structure": {"cell": {"a": 3.882, "c": 15.566}, "sites": [["Co", "1a", 0, 0, 0], ["Co", "2g", 0, 0, 0.249], ["Pd", "1b", 0, 0, 0.5], ["Pt", "1c", 0.5, 0.5, 0], ["Pt", "1d", 0.5, 0.5, 0.5], ["Pt", "2h", 0.5, 0.5, 0.2472], ["Pt", "4i", 0, 0.5, 0.1239], ["Pt", "4i", 0, 0.5, 0.3701]], "relaxed_in": "r²SCAN", "before_relaxation": {"source": "a calculated one from the Alexandria database", "space_group": "P4/mmm", "cell": {"a": 3.897, "c": 15.695}, "sites": [["Co", "1a", 0, 0, 0], ["Co", "2g", 0, 0, 0.2489], ["Pd", "1b", 0, 0, 0.5], ["Pt", "1c", 0.5, 0.5, 0], ["Pt", "1d", 0.5, 0.5, 0.5], ["Pt", "2h", 0.5, 0.5, 0.2463], ["Pt", "4i", 0, 0.5, 0.1234], ["Pt", "4i", 0, 0.5, 0.3693]]}}, "values": {"formation_energy_eV_per_atom": -0.117, "energy_above_hull_meV_per_atom": 0, "cohesive_energy_eV_per_atom": 5.52, "band_gap_eV": 0.0, "states_at_fermi_level_per_eV_per_atom": 0.87, "unenhanced_sommerfeld_coefficient_mJ_per_K2_per_mol_of_atoms": 2.05, "density_g_per_cm3": 18.58, "volume_Å3_per_atom": 14.66, "magnetic_order": "ferromagnetic", "kind_of_order_is_decided_in_this_method": true, "net_moment_μB_per_formula_unit": 9.66, "formation_energy_with_spin_orbit_eV_per_atom": -0.104, "band_gap_with_spin_orbit_eV": 0.0, "states_at_fermi_level_with_spin_orbit_per_eV_per_atom": 0.89, "dimensions_of_bonding": 3, "is_polar": false, "nearest_neighbours_Å": {"Co–Pt": 2.71, "Pt–Pt": 2.72, "Pd–Pt": 2.74}, "neighbours": {"Co1 and Co2": "12 Pt at 2.71 to 2.75 Å [cuboctahedron]", "Pd": "12 Pt (4 at 2.74 and 8 at 2.80 Å) [cuboctahedron]", "Pt1, Pt3 and Pt4": "8 Pt at 2.72 to 2.74 Å and 4 Co at 2.74 to 2.75 Å [cuboctahedron]", "Pt2": "4 Pd at 2.74 Å and 8 Pt at 2.80 Å [cuboctahedron]", "Pt5": "2 Co at 2.71 Å, 8 Pt (2 at 2.72, 4 at 2.74 and 2 at 2.80 Å) and 2 Pd at 2.80 Å [cuboctahedron]"}, "shortest_distances_of_other_pairs_Å": {"Co–Co": 3.88, "Pd–Pd": 3.88, "Co–Pd": 3.91}, "lowest_mixture_of_other_formulas": [{"formula": "Co4PdPt15", "space_group": "P4/mmm", "share_of_atoms": 0.625, "formation_energy_eV_per_atom": -0.12, "structure_is_from": "Alexandria"}, {"formula": "Co2PdPt9", "space_group": "P4/mmm", "share_of_atoms": 0.375, "formation_energy_eV_per_atom": -0.113, "structure_is_from": "Alexandria"}], "energy_above_that_mixture_meV_per_atom": 0}, "notes_on_the_results": {"notes": ["The relaxed crystal is itself among the listed phases, one from Alexandria."]}, "run_times": {"relaxation_and_ground_state": ["The learned potential PET-OMat, first guess at the structure, which DFT may not use (16 atoms): 11 s on 4 vCPUs (AMD EPYC).", "Our DFT code, r²SCAN single point, 4 runs (16 atoms): from 21 s (243 k-points, light settings) to 45 s (200 k-points, spin-polarised, light settings) on 4 vCPUs (Intel Xeon), summing to 2.2 min.", "Our DFT code, r²SCAN single point, 16 runs (spin-polarised): from 15 s (16 atoms, 256 k-points, light settings) to 2.5 min (64 atoms, 64 k-points, light settings) on 16 vCPUs, summing to 12 min.", "Our DFT code, r²SCAN relaxation, 4 runs (16 atoms, spin-polarised): from 24 s (196 k-points, 4 steps) to 81 s (864 k-points, 5 steps) on 16 vCPUs (AMD EPYC), summing to 3.2 min.", "Our DFT code, r²SCAN single point (32 atoms, 100 k-points, spin-polarised, light settings): 49 s on 16 vCPUs (AMD EPYC).", "Our DFT code, r²SCAN single point, 2 runs (16 atoms, 864 k-points, spin-polarised): 4.7 to 8.2 min each on 32 vCPUs.", "Our DFT code, r²SCAN relaxation (16 atoms, 196 k-points, spin-polarised, 5 steps): 9.4 min on 16 vCPUs (AMD EPYC).", "Our DFT code, r²SCAN relaxation (16 atoms, 864 k-points, spin-polarised, 4 steps): 18 min on 32 vCPUs (Intel Xeon).", "Our DFT code, r²SCAN single point with band energies (16 atoms, 864 k-points, bands at 111 k-points, spin-polarised): 66 s on 16 vCPUs (Intel Xeon).", "Our DFT code, r²SCAN single point with density of states (16 atoms, 98 k-points, 784-point k-mesh for the density of states, spin-polarised): 21 s on 16 vCPUs (AMD EPYC).", "Our DFT code, r²SCAN+SOC single point with density of states (16 atoms, 98 k-points, 784-point k-mesh for the density of states): 73 s on 16 vCPUs (AMD EPYC).", "Together these used 24 vCPU-hours."]}}